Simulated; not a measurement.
{"material": "A free film of antipolar orthorhombic (Pbca) HfO2 with (001) faces, 8 layers of cations thick, at its crystal's own lattice, bare", "series": ["A free film of HfO2 with faces that come from the fluorite cube's {100}, 8 layers of cations thick, at its crystal's own lattice, bare. What changes is the phase and its face.", "A free film of antipolar orthorhombic (Pbca) HfO2 with (001) faces, at its crystal's own lattice, bare. What changes is the thickness.", "A free film of a compound in the phase antipolar orthorhombic (Pbca) with (001) faces, 8 layers of cations thick, at its crystal's own lattice, bare. What changes is the compound."], "method": "Plane-wave PAW DFT in VASP 6.6.1, with static nuclei and a 600 eV cutoff, on a neutral periodic film of Hf32O64 with 14 Å of vacuum and a dipole correction. It was cut from the crystal's r²SCAN+rVV10 structure (indexed on a cell of 9.976, 5.215 and 5.042 Å at 90.0°, 90.0° and 90.0°), with a face of 5.215 × 9.976 Å at 90.0°. Energies are on a 2×1 k-mesh that is shifted off Γ. Levels are on a 2×2 one with Γ, which can miss a band's edge, and so are HSE06's energies, as differences from r²SCAN+rVV10's. One-shot HSE06 is HSE06's energy and levels on r²SCAN+rVV10's orbitals, without self-consistency. There is no vibrational energy, substrate or electrode. The learned potential PET-MAD, with an electrostatic term of ours, relaxed 2152 arrangements of a face on 6 cuts of the crystal, with the inside held, and then 97 whole films. It also relaxed 12 starts made from the forms that like films take at another thickness or strain, in a smaller cell or in a like compound. With steps from PET-MAD, r²SCAN+rVV10 relaxed 4 structures, and this is the lowest that keeps the phase. The others ended +0.01, +0.12 and +0.13 eV from it. No larger cell was searched, and no other phase unless this film or a like one fell into it. Every atom was free, with no symmetry. The other functionals' values are single points on that structure and on its crystal's. By our own marks, a film keeps its phase if at most a twentieth of its middle layers' bonds break, as few are new, and as vectors they lie within 0.35 Å of the crystal's on average. A bond that moves by over 1.2 Å counts as broken.", "known_errors": ["r²SCAN+rVV10's bare surface energies, as means over Wulff shapes, against 17 measured on oxides, nearly all by calorimetry on powders: 28% off on average (our mark is 25%), and 7 are too large in size; the changes between them are 79% off (mark 50%), and 37 of 49 go the right way. This missed our marks. The measurements disagree too: monoclinic ZrO2 has 3.45 J/m² by its heat of solution (Radha et al., 2009), and 1.93 by that of adsorbing water (Drazin and Castro, 2015).", "r²SCAN+rVV10's shifts of the outer atoms, against 18 from diffraction on TiO2, Al2O3, MgO and ZnO: 64% off on average (our mark is 40%), and 12 are too large in size; 16 of 18 have the right sign. This missed our marks.", "The crystals' ionisation energies in HSE06, one-shot or self-consistent, against 9 from photoemission on oxides and GaN: 7% off on average (our mark is 10%), and 3 are too large in size; the changes between them are 71% off (mark 50%), and 24 of 27 go the right way. This missed our marks.", "A search with twice the effort, from another seed, found a lower form, by over 0.02 J/m², in 0 of 40 bare films that keep their phase. The largest gain was 0.00 J/m², or 0% of their mean surface energy.", "The records give the forms so found, but a film with no such start may have missed as much.", "In PBEsol, Quantum ESPRESSO's energies for each area differ from VASP's by 1.1% on average, in 82 of our bare films.", "On average over the 348 of our bare HfO2 films that had both, one-shot HSE06 differs from self-consistent HSE06 by 0.3% in the energy for each area, +0.05 eV (+0.6%) in the ionisation energy and +0.13 eV (+2.5%) in the gap.", "Another code, our DFT code, with its own PAW files, puts the polar, antipolar and tetragonal crystals' r²SCAN+rVV10 energies over the monoclinic's within 2.1 meV per cation of VASP's, and within 3.5%."], "doubts": ["It was cut through a plane of cations, which left at least one face grooved or stepped, with its outer plane only partly filled. Its layers here are equal groups of cations in order of their heights as cut, and one may span two planes."], "thickness_at_the_crystal's_density_nm": 2.02, "r²SCAN+rVV10_phase": "Of the 156 bonds that its middle has as cut, it has broken 0, and it has made 0 new. As vectors they lie 0.04 Å from the crystal's. The coordination there is 6.8. So it keeps its phase.", "energies": {"about": "The film's energy over that of its crystal, for the area of its two faces, so it's their mean.", "surface_energy_J_per_m2": {"r²SCAN+rVV10": 2.21, "r²SCAN": 1.925, "PBEsol": 1.769, "LDA": 2.013, "one-shot HSE06": 1.752, "spread_as_percent_of_the_main_value": 21}, "the_compound's_usual_phase": "monoclinic (P2₁/c)", "the_film's_energy_over_that_phase's_crystal_meV_per_cation": {"r²SCAN+rVV10": 472.5, "r²SCAN": 434.8, "PBEsol": 401.4, "LDA": 437.5, "one-shot HSE06": 412.6}, "its_own_crystal's_part_of_that_meV_per_cation": {"r²SCAN+rVV10": 24.0, "r²SCAN": 44.1, "PBEsol": 42.3, "LDA": 28.9, "one-shot HSE06": 56.9}}, "r²SCAN+rVV10_stress": {"about": "The film's stress beyond its crystal's, as the mean of its two faces. It's positive where a face would shrink, and x is along the cell's first axis.", "surface_stress_N_per_m": {"xx": -1.18, "yy": 1.35, "xy": -0.01}}, "levels_eV": {"the_top's_vacuum_over_the_bottom's": {"r²SCAN+rVV10": 0.0, "r²SCAN": 0.0, "PBEsol": 0.0, "LDA": 0.0}, "about_the_edges": "Against the vacuum beside each face. The film's own edges are its last filled and first empty levels, wherever in the film they lie. The crystal's edges are those of the bulk, placed by the mean potential at the middle layers' cations, so they leave out surface states and confinement.", "the_film's_own_edges": {"r²SCAN+rVV10": {"top": {"ionisation_energy": 7.08, "electron_affinity": 3.05}, "bottom": {"ionisation_energy": 7.08, "electron_affinity": 3.05}, "gap": 4.03}, "one-shot HSE06": {"top": {"ionisation_energy": 7.84, "electron_affinity": 2.61}, "bottom": {"ionisation_energy": 7.84, "electron_affinity": 2.61}, "gap": 5.23}}, "the_crystal's_edges": {"r²SCAN+rVV10": {"top": {"ionisation_energy": 7.89, "electron_affinity": 2.96}, "bottom": {"ionisation_energy": 7.88, "electron_affinity": 2.96}, "gap": 4.92}, "one-shot HSE06": {"top": {"ionisation_energy": 8.64, "electron_affinity": 2.46}, "bottom": {"ionisation_energy": 8.64, "electron_affinity": 2.46}, "gap": 6.18}}}, "r²SCAN+rVV10_structure": {"about": "Coordinations are Hoppe's effective ones, with their weighted bond lengths. An anion's charge is Bader's, with its hydrogens'. A face's anions are those down to 1.2 Å under its outer layer of cations.", "space_group_within_0.05_A": "Pca2_1", "its_cut_leaves_two_like_faces": true, "the_crystal": {"coordination": 6.9, "bond_A": 2.132, "bader_charge_e": 2.66, "anions": ["8 O on 3 cations at 2.10 Å, -1.32 e", "8 O on 4 cations at 2.17 Å, -1.34 e"]}, "layers_of_cations_from_the_top": {"coordination": [5.6, 6.7, 6.8, 6.9, 6.9, 6.8, 6.7, 5.6], "bond_A": [2.077, 2.129, 2.133, 2.133, 2.133, 2.133, 2.129, 2.077], "bader_charge_e": [2.59, 2.64, 2.66, 2.66, 2.66, 2.66, 2.64, 2.59]}, "each_face's_anions_and_any_foreign_ones_inside": {"top": ["2 O on 2 cations at 1.97 Å, -1.22 e", "4 O on 3 cations at 2.11 Å, -1.30 e", "2 O on 4 cations at 2.18 Å, -1.33 e"], "bottom": ["2 O on 2 cations at 1.97 Å, -1.22 e", "4 O on 3 cations at 2.11 Å, -1.30 e", "2 O on 4 cations at 2.18 Å, -1.33 e"]}, "cell_A": [[5.215, 0.0, 0.0], [0.0, 9.976, 0.0], [0.0, 0.0, 35.3]], "fractional_positions": {"O": "0.2892 0.7050 0.8017; 0.7891 0.7961 0.8017; 0.7247 0.5028 0.7520; 0.2247 0.9982 0.7520; 0.2042 0.4868 0.7493; 0.7042 0.0142 0.7493; 0.6869 0.7559 0.7321; 0.1869 0.7451 0.7321; 0.6079 0.2924 0.6991; 0.1079 0.2086 0.6991; 0.7596 0.5236 0.6786; 0.2596 0.9773 0.6786; 0.2326 0.4747 0.6775; 0.7326 0.0262 0.6775; 0.8778 0.7952 0.6599; 0.3779 0.7057 0.6598; 0.3730 0.2095 0.6261; 0.8729 0.2913 0.6261; 0.7380 0.5235 0.6074; 0.2380 0.9773 0.6074; 0.7612 0.0242 0.6066; 0.2611 0.4766 0.6066; 0.1240 0.7100 0.5883; 0.6240 0.7908 0.5883; 0.6231 0.2913 0.5545; 0.1232 0.2095 0.5545; 0.2614 0.9770 0.5360; 0.7613 0.5237 0.5360; 0.2375 0.4770 0.5353; 0.7376 0.0237 0.5353; 0.8755 0.7914 0.5170; 0.3756 0.7093 0.5170; 0.3756 0.2093 0.4830; 0.8755 0.2914 0.4830; 0.7376 0.5237 0.4647; 0.2375 0.9770 0.4647; 0.7614 0.0237 0.4640; 0.2614 0.4770 0.4640; 0.1232 0.7095 0.4455; 0.6231 0.7912 0.4455; 0.6240 0.2908 0.4117; 0.1240 0.2100 0.4117; 0.2611 0.9766 0.3934; 0.7612 0.5241 0.3934; 0.2380 0.4772 0.3926; 0.7380 0.0235 0.3926; 0.8729 0.7912 0.3739; 0.3730 0.7095 0.3739; 0.3779 0.2056 0.3402; 0.8778 0.2951 0.3402; 0.7326 0.5261 0.3225; 0.2326 0.9746 0.3225; 0.2595 0.4772 0.3214; 0.7596 0.0235 0.3214; 0.1079 0.7085 0.3009; 0.6079 0.7923 0.3009; 0.1869 0.2450 0.2680; 0.6869 0.2558 0.2680; 0.7041 0.5141 0.2507; 0.2042 0.9867 0.2507; 0.2246 0.4981 0.2480; 0.7246 0.0027 0.2480; 0.2890 0.2050 0.1983; 0.7890 0.2959 0.1983", "Hf": "0.9726 0.6533 0.7745; 0.4726 0.8478 0.7745; 0.4596 0.5902 0.7163; 0.9596 0.9107 0.7163; 0.9572 0.3910 0.7139; 0.4572 0.1100 0.7139; 0.5324 0.3846 0.6434; 0.0324 0.1163 0.6433; 0.5348 0.8788 0.6418; 0.0348 0.6221 0.6418; 0.9644 0.3858 0.5723; 0.4644 0.1150 0.5723; 0.4647 0.6144 0.5706; 0.9647 0.8864 0.5706; 0.5348 0.3847 0.5009; 0.0348 0.1161 0.5008; 0.5348 0.8847 0.4992; 0.0348 0.6161 0.4992; 0.9647 0.3864 0.4294; 0.4647 0.1144 0.4294; 0.4644 0.6149 0.4277; 0.9644 0.8858 0.4277; 0.0348 0.1220 0.3582; 0.5348 0.3787 0.3582; 0.0323 0.6162 0.3567; 0.5324 0.8845 0.3567; 0.4572 0.6099 0.2861; 0.9572 0.8909 0.2861; 0.9596 0.4107 0.2837; 0.4596 0.0901 0.2837; 0.4726 0.3477 0.2255; 0.9726 0.1532 0.2255"}}, "run_times": ["a crystal's r²SCAN+rVV10 relaxation in VASP, with steps from PET-MAD, 2 runs (12 to 24 atoms): 473 to 482 s each on 16 vCPUs (AMD EPYC).", "a search of the faces with the learned potential PET-MAD, 6 runs (96 atoms): 291 to 768 s each on 16 vCPUs (AMD EPYC, Intel Xeon).", "a film's r²SCAN+rVV10 relaxation in VASP, with steps from PET-MAD, 4 runs (96 atoms): 757 to 1,157 s each on 32 vCPUs (AMD EPYC).", "relaxations with the learned potential PET-MAD, 3 runs (96 atoms): 63 to 70 s each on 8 vCPUs (AMD EPYC, Intel Xeon).", "a film's single points in VASP, in r²SCAN+rVV10, r²SCAN, PBEsol and the LDA, with Bader's charges by critic2 (96 atoms): 1,545 s on 32 vCPUs (AMD EPYC).", "a film's one-shot HSE06 single point in VASP, after one in r²SCAN+rVV10 (96 atoms): 1,737 s on 32 vCPUs (AMD EPYC).", "a crystal's single points in VASP, in r²SCAN+rVV10, r²SCAN, PBEsol and the LDA, with Bader's charges by critic2 (24 atoms): 298 s on 8 vCPUs (AMD EPYC).", "a crystal's one-shot HSE06 single point in VASP, after one in r²SCAN+rVV10, 2 runs (24 atoms): 238 to 265 s each on 16 vCPUs (AMD EPYC, Intel Xeon).", "a crystal's single points in VASP, in r²SCAN+rVV10, r²SCAN, PBEsol and the LDA, with Bader's charges by critic2, 2 runs (12 to 24 atoms): 176 to 325 s each on 16 vCPUs (AMD EPYC).", "a crystal's one-shot HSE06 single point in VASP, after one in r²SCAN+rVV10 (12 atoms): 135 s on 8 vCPUs (AMD EPYC)."]}